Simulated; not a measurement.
{"formula": "AuSn4", "space_group": "Ccce", "property": "dilute substitutional solute", "of": {"solute": "Ru"}, "method": {"name": "r²SCAN supercell, relaxed in a fixed cell and corrected for its strain", "program": "dft", "known_error": "In pure non-magnetic metals, plain r²SCAN missed 22 measured heats of solution by 0.13 eV on average and up to 0.5, 32 changes of volume by 0.6 Å³ and up to 3.8, with transition metals' the worst, and 18 bindings with a vacancy by 0.07 eV and up to 0.2, and all three heats at saturation were 0.3 to 0.7 eV too high; no compound was checked."}, "notes": ["One atom of Ru took the place of one of Au or Sn in a supercell of 60 atoms that repeats every 11.9 Å, and the atoms were relaxed in the fixed cell. Each of two unlike sites was calculated.", "The values leave out spin–orbit coupling.", "The remaining notes are on the crystal's structure and ground state.", "r²SCAN puts grey tin, the reference for Sn, about 0.1 eV per atom too far below white tin, the metal (against the real difference in Mehl et al., arXiv:2010.07168). So a metal's formation energy can be about 0.1 eV too high for each Sn atom, as our fit to measured intermetallics also finds, with a wide scatter. That changes its energy above the hull only where elemental Sn is a competing phase."], "values": {"replaces": "Au", "heat_of_solution_from_its_element_eV": -0.86, "chemical_potential_of_the_replaced_atom_for_that_heat_from_its_element_eV": -0.29, "heat_of_solution_at_saturation_eV": -0.3, "change_of_volume_Å3_per_solute_atom": -12.8}, "structure": {"origin_choice": 2, "cell": {"a": 6.577, "b": 11.854, "c": 6.538}, "sites": [["Au", "4a", 0, 0.25, 0.25], ["Sn", "16i", 0.1647, 0.1194, 0.5852]], "relaxed_in": "r²SCAN", "starting_structure": "a calculated one from the Materials Project"}, "ground_state": {"method": "r²SCAN", "program": "dft", "energy_above_hull_meV_per_atom": 85, "magnetic_order": "none"}, "notes_on_the_results": {"notes": ["Its heat of solution on Au is −0.86 eV, counted from hcp Ru (space group P6_3/mmc), so dissolving it gives off heat. By these energies the host lies above a mixture of other phases, and so can't grow in equilibrium. The conditions that those would set stand in for its growth, with a chemical potential, counted from the element at 0 K, of −0.29 eV for Au. The heat would be 0.71 eV on Sn. At saturation the heat on Au is −0.30 eV, with chemical potentials, counted from the elements at 0 K, of −0.55 eV for Ru and −0.29 eV for Au, in equilibrium with elemental Sn, solid Au₂Sn₃ from our own calculations and solid Ru₃Sn₇ from the Materials Project. That heat depends on how stable solid Au₂Sn₃ really is, for which only a predicted structure was used. With little or no cost even then, it may dissolve far beyond the dilute limit, or form a compound that isn't listed. The host lies 85 meV per atom above its competing phases of other formulas, and is taken as level with them for the chemical potentials, which is a convention: setting them by the host and some of those phases could move a heat by many times that much.", "With the Ru on Au, relaxing moves the nearest atoms: 8 Sn by 0.15 Å inwards. The Ru stays on the site, and as nearest neighbours has 8 Sn at 2.75 Å. By the cell's stress and the host's bulk modulus, each atom of Ru would shrink the crystal by 12.8 Å³, or 50% of a mean atom's volume. For the fixed cell's strain, 0.01 eV has been taken off its energy there. The Ru has next to no moment.", "On Sn the Ru would change the volume by −3.3 Å³, ends 0.87 Å off the site, and has 8 Sn at 2.70 to 2.98 Å and 2 Au at 2.92 to 3.05 Å.", "No site between the atoms was calculated. Each cell was relaxed again after the Ru had been pushed 0.3 Å off its place, so that no symmetry could hold it. That gained no more than 0.02 eV. A lower form may still have been missed. Zero-point motion and the entropy of vibrations are left out."]}, "run_times": {"this_property": ["Choice of a supercell: 2 s on 16 vCPUs (AMD EPYC).", "r²SCAN single point, 7 runs: from 15 s (10 atoms, 750 k-points) to 6.9 min (60 atoms, 5×5×5 k-mesh) on 16 vCPUs (AMD EPYC), summing to 17 min.", "r²SCAN relaxation in a fixed cell, 6 runs (60 atoms, 16 k-points): from 74 s (4 steps) to 5.4 min (12 steps) on 16 vCPUs (AMD EPYC), summing to 16 min.", "Together these used 8.6 vCPU-hours.", "Its runs, timed or not, include those on the perfect crystal, but not any shared ones behind its elements' energies and its competing phases."]}}